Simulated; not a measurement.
{"film": "amorphous Nb₂O₅", "guest": "Pb", "method": "Plane-wave PAW DFT in our DFT code, at Γ, in fixed periodic cells with one added atom of the guest. Many starts were proposed by a learned potential, and r²SCAN found every structure here, with a cutoff of 330 eV, coarse grids and a held total spin. Energies are single points at those structures, with a free spin and the program's search for lower electronic states, in r²SCAN, r²SCAN+rVV10 and PBEsol at 570 eV, and in HSE06 and DD-PBE0 at 510 eV. (The cutoffs are smooth, and the program's warnings quote their upper ends, 10% higher.) Another method may prefer another site, spin or path than r²SCAN's. DD-PBE0 is PBE0 with 1/ε∞ of exact exchange, here 0.21. A full shell with a wide gap was tested for a magnetic state only in r²SCAN. There is no spin–orbit coupling, and no thermal or zero-point term. A cell's highest filled and lowest empty Kohn–Sham levels are given where they lie at the guest, shifted for its images, which can put them outside the gap.", "cells": "The film is modelled by 6 periodic cells, with no surface, which were chosen from 8 for a low energy and a wide gap. First the learned potential PET-MAD-S 1.6 quenched them from the melt at a median rate of about 60 K/ps, with springs to keep hot anions from pairing. r²SCAN, in an earlier build of our DFT code, then aged each by keeping whichever of over 100 local disturbances lowered it, and r²SCAN+rVV10 relaxed it to zero stress. This record uses 2 of them.", "check_against_measurements": "We found no measured energy of solution or charge level to check these against. Ten ions' bonds in silica, two silicate glasses and As₂Se₃ were a mean of 3.7% from those in X-ray absorption, and mostly too long, which missed our mark of 3%. The measured ions have compensating charges nearby, which these lack, and six are in a glass of another composition.", "known_errors": "Cells scatter by a median 0.14 eV, and in 10 trials another seed's first search moved the stablest energy by a mean of 0.15 eV (each about 6% of a typical one), and at worst by 0.65 eV. In cells four times as large, 9 energies at charge +1 moved by a mean of 0.02 eV (about 1%), 16 at +2 by 0.10 eV (2%), and 10 at higher charges by 0.25 eV (5%), and at worst by 0.53 eV. About a tenth of charged sites have a potential that is centred away from the guest, and can be further off. VASP's r²SCAN, at the same structures, differed from 21 energies of solution by a mean of 0.04 eV (1.5%). A search twice as hard found a site over 0.1 eV lower for 16 of 81 charges, and ended that much higher for 3. Real films have rarer and deeper sites, and other defects, than a few small cells do, and their density may differ.", "film_alone": {"atoms_in_a_cell": {"Nb": 30, "O": 75}, "density_g_per_cm3": 4.68, "r²SCAN_permittivity_at_Γ_as_a_median_of_three_cells": {"static": 28.26, "optical": 4.8}, "gap_at_Γ_eV": {"r²SCAN": 3.12, "r²SCAN+rVV10": 3.12, "PBEsol": 2.72, "HSE06": 4.12, "DD-PBE0": 4.53}}, "definitions": "An energy of solution is that of moving one atom from its own crystal (fcc Pb, relaxed in each semilocal method on a dense mesh), or from the vacuum, to the lowest site found in a cell. Any electrons go to or from the middle of that method's gap. A real contact sets another Fermi level, and each eV higher adds the charge × 1 eV, so a negative energy needn't mean that the metal dissolves. A charge is the whole cell's, and needn't be the guest's oxidation state. Its images are corrected by Kumagai and Oba's scheme. Charges from 0 to +4 were tried. A learned potential relaxed over 100 starts in a cell, in its voids and its bonds, and at each charge r²SCAN relaxed the lowest few and some others. In cell 1 r²SCAN also started from low sites found there for Ca, Au and Ru. In cell 2 r²SCAN also started from low sites found there for Ca, Mo and Mn. The guest replaces no atom, so a slow reaction with the film could end lower. A charge has values only if r²SCAN leaves no loose electron, hole or spin in the film in at least half of the cells, though the film's own bonds may take up or give a pair of electrons. A level under 0 or over the gap lies in a band. Two of the film's atoms count as bonded up to 0.33 Å over their covalent radii's sum, unless both are Si, Ge, B or P and they share two or more N, O or C neighbours. A bond is listed as broken or made only if their distance also changes by over 0.5 Å, and a metal's contacts with metals, Si or Ge aren't listed.", "stablest_charge_at_mid-gap": {"r²SCAN": "+2", "r²SCAN+rVV10": "+2", "PBEsol": "+2", "HSE06": "+2", "DD-PBE0": "+2"}, "its_mean_energy_of_solution_eV": {"from_its_crystal": {"r²SCAN": -2.59, "r²SCAN+rVV10": -2.83, "PBEsol": -2.26}, "from_the_free_atom": {"r²SCAN": -5.4, "r²SCAN+rVV10": -5.93, "PBEsol": -5.6, "HSE06": -5.33, "DD-PBE0": -5.29}}, "references'_moments_μB": {"the_free_atom": 2.0}, "methods_agree_on": {"the_sign_from_its_crystal": true, "the_sign_from_the_free_atom": true}, "by_charge": {"+2": {"mean_from_its_crystal_eV": {"r²SCAN": -2.59, "r²SCAN+rVV10": -2.83, "PBEsol": -2.26}, "mean_from_the_free_atom_eV": {"r²SCAN": -5.4, "r²SCAN+rVV10": -5.93, "PBEsol": -5.6, "HSE06": -5.33, "DD-PBE0": -5.29}, "r²SCAN_lowest_sites": {"cell 1": {"from_its_crystal_eV": -2.73, "charge_correction_in_that_eV": 0.21, "film's_bonds_changed": {"broken": {"Nb–O": 6}, "made": {"Nb–O": 4}}, "neighbours_Å": "O 2.37, O 2.39, O 2.51, O 2.67, O 2.70", "guest's_Bader_charge_e": 1.54, "cell's_moment_μB": 0, "atoms_within_3.6_Å_of_the_guest_xyz": "O 2.06 -0.85 -0.79; O 1.37 1.96 -0.12; O -0.06 1.15 -2.23; O -2.06 0.47 1.64; O 0.00 -2.60 -0.71; O -0.69 -2.14 1.94; O 0.19 0.27 2.99; Nb 0.67 2.84 -1.77; Nb 1.53 -2.39 -1.94; O -0.64 2.78 1.96; Nb -1.35 -0.86 3.14"}, "cell 2": {"from_its_crystal_eV": -2.44, "charge_correction_in_that_eV": 0.24, "film's_bonds_changed": {"made": {"Nb–O": 1}}, "neighbours_Å": "O 2.26, O 2.54, O 2.55, O 2.57, O 2.71", "guest's_Bader_charge_e": 1.49, "cell's_moment_μB": 0, "atoms_within_3.6_Å_of_the_guest_xyz": "O -1.41 1.16 1.34; O -1.98 -0.54 -1.50; O -0.24 -2.39 0.85; O 1.05 2.17 0.89; O 0.27 1.04 -2.49; O -1.09 2.71 -0.95; O 2.43 -2.08 0.08; O 1.49 -1.21 2.75; O -2.11 -1.32 2.25; Nb -1.00 3.13 1.05; Nb 1.40 -2.74 1.68; O 2.74 -0.38 -2.24; Nb -0.96 -0.56 -3.38"}}}}, "charges_with_no_value": {"0": "In r²SCAN an electron lies in the film, away from the guest, in most or all of the cells.", "+1": "In r²SCAN an electron lies in the film, away from the guest, in most or all of the cells.", "+3": "In r²SCAN much of the spin lies in the film, away from the guest, in most or all of the cells.", "+4": "In r²SCAN a hole lies in the film, or in a new bond between its anions, in most or all of the cells."}, "run_times": ["the guest's starting places, by geometry alone, 2 runs: 6 to 9 s each on 4 vCPUs (AMD EPYC 9755).", "relaxations with a learned potential, and not DFT, 20 runs (106 atoms): 4 to 18 s each on one shared H100.", "relaxations at each charge, in r²SCAN at the searches' cutoff, in our DFT code, 2 runs (106 atoms): 63 to 88 s each on one H100.", "relaxations at each charge, in r²SCAN at the searches' cutoff, in our DFT code, 4 runs (106 atoms): 1 to 333 s each on 4 vCPUs (AMD EPYC 9755).", "single points in r²SCAN, then r²SCAN+rVV10, then PBEsol, with the search for lower states, in our DFT code, 4 runs (105 to 106 atoms): 90 to 215 s each on 8 vCPUs (AMD EPYC, AMD EPYC 9755, Intel Xeon).", "single points in HSE06, then DD-PBE0, with the search for lower states, in our DFT code, 2 runs (105 atoms): 14 to 19 s each on one H200.", "relaxations of the film with the guest taken out, in r²SCAN at the searches' cutoff, in our DFT code, 2 runs (105 atoms): 86 to 141 s each on 4 vCPUs (AMD EPYC 9755).", "single points in r²SCAN, with the search for lower states, in our DFT code, 2 runs (105 atoms): 84 to 101 s each on 8 vCPUs (AMD EPYC 9755).", "single points in HSE06, then DD-PBE0, with the search for lower states, in our DFT code, 2 runs (106 atoms): 16 to 17 s each on one H100.", "the free atom in r²SCAN, in our DFT code (1 atoms): 520 s on 8 vCPUs (AMD EPYC).", "the free atom in r²SCAN+rVV10, in our DFT code (1 atoms): 533 s on 8 vCPUs (AMD EPYC).", "the free atom in PBEsol, in our DFT code (1 atoms): 472 s on 8 vCPUs (AMD EPYC).", "the free atom in HSE06, in our DFT code (1 atoms): 110 s on 8 vCPUs (AMD EPYC).", "the free atom in DD-PBE0, in our DFT code (1 atoms): 137 s on 8 vCPUs (AMD EPYC 9755).", "the guest's own crystal, relaxed in r²SCAN, in our DFT code (1 atoms): 16 s on 8 vCPUs (AMD EPYC).", "the guest's own crystal, relaxed in r²SCAN+rVV10, in our DFT code (1 atoms): 16 s on 8 vCPUs (AMD EPYC).", "the guest's own crystal, relaxed in PBEsol, in our DFT code (1 atoms): 12 s on 8 vCPUs (AMD EPYC)."]}